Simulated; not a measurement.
{"material": "amorphous SiO₂/largely crystalline HfO₂ with an oxide layer of 50% Eu and 50% Lu, at 10.9×10¹⁴ cations/cm²", "family": "thinner and thicker dipole layers between amorphous silica and largely crystalline hafnia", "design": {"dopant": "Eu", "codopant": "Lu", "share": 50, "cations": 12}, "added_cations_1e14_per_cm2": {"Eu": 5.44, "Lu": 5.44}, "method": "Learned potentials made this structure. NEP89 quenched the two films, and PET-MAD relaxed them, and then, with every mass set to 25 u, melted the middle of the stack at 5000 K, held it at 3200 K for 4.5 ps, cooled it to 1400 K in 9 ps and then to 100 K, and relaxed it. r²SCAN in VASP at 420 eV (PAW, Γ point, dipole correction) then relaxed it for up to 12 steps, towards 0.12 eV/Å. Atoms tagged 0 stayed where the potentials put them, and those tagged 2 moved as one body. A threshold shift is the vacuum step of a blank, which is the same stack with a layer of HfO₂, less this stack's. The learned potential is poor for open 4f shells, so it melted Y in place of Eu, and only the DFT relaxation tells the two apart. There Eu is trivalent, with its 4f electrons held in the core, so their levels are left out of the gap. Our DFT code has no PAW file of Eu, Gd or Yb with 4f in the core, so VASP calculated these cells. The undoped ones are our DFT code's. The blank's layer has as many cations as this one. What HSE06 adds to the blank is taken from a blank with eight. No cell was tested for whether bonds still join the silica to the hafnia.", "check_against_measurements": "At this dose the method failed its check. With La, Al and Y, mean shifts from the blank were 0.37 V off, where predicting no shift gives 0.29, though the three came out in the measured order. From the stack with no layer, which wasn't the check's zero, they were 0.20 V off. The measured values were interpolated or scaled from other doses, and the other elements and quantities are unchecked at this one. No measured shift was compared for Eu. No measured shift was compared for Lu.", "limits": "There is no silicon channel, gate metal or fixed charge, and the layer was put at the interface by hand. The potentials have no explicit long-range electrostatics. PET-MAD's energies favour large dipoles more than r²SCAN's do, so it probably exaggerates differences between layers. The slab's free faces can set its gap. The melt's height is fixed by an assumed volume for each oxide, which the added thickness mostly repeats.", "note": "This is one small glass. Its step scatters from glass to glass by 0.6 to 1.2 V, depending on the layer, so only the mean of many is a prediction. A state's shares are of its weight inside VASP's PAW spheres, and another division would give other shares.", "zero_of_the_shifts": "The blank only adds HfO₂ to HfO₂, which should shift nothing, yet its vacuum step lies 0.41 ± 0.05 V from that of the stack with no layer, for an unknown cause. So the zero of these shifts is unsure by about that much, and those from the blank were mostly more negative than the measured ones.", "threshold_shift_of_all_cells_V": {"mean": -0.545, "standard_error": 0.083, "cells": 128, "mean_from_the_stack_with_no_layer": -0.135}, "r2SCAN": {"vacuum_step_hafnia_less_silica_eV": -1.349, "slab_gap_eV": 3.581, "highest_filled_state_shares": {"O": 0.94, "Si": 0.0, "Hf": 0.0, "Lu": 0.02, "Eu": 0.03}, "lowest_empty_state_shares": {"O": 0.16, "Si": 0.0, "Hf": 0.83, "Lu": 0.0, "Eu": 0.01}, "threshold_shift_V": -0.008, "largest_force_left_eV_per_angstrom": 0.226, "dopants": {"Eu": {"effective_coordination_number": 4.72, "oxygen_bond_angstrom": 2.275, "share_of_its_oxygens_on_Si": 0.58, "share_of_its_oxygens_on_Hf": 0.38}, "Lu": {"effective_coordination_number": 4.68, "oxygen_bond_angstrom": 2.138, "share_of_its_oxygens_on_Si": 0.6, "share_of_its_oxygens_on_Hf": 0.32}}, "Si_O_Si_bridges": 36, "oxygens_on_one_Si": 24, "O_O_bonds": 0}, "structure_from_the_learned_potentials": {"cell_angstrom": [10.5, 10.5, 30.0], "elements": "O Si O Si O O O Si Si Si Si O O O O O O O Si O O O O O O O O Si Si O O O Si Si Si Si O O O O O Si O Si Si O O Si O O O Si Si Si O O Si O O O O O O O O O O Si Si O O Si O O O O Hf O Hf O Hf O O O O O O O Hf O O O O Hf O Hf Hf Hf Hf Hf O O O O O O O O Hf Hf O O O O O O O O Hf Hf O O Hf O Hf O O Hf O Hf O Hf O O Hf O Hf O Hf Hf O Hf O O O Lu O O O Eu Lu O Eu O Lu O Lu O Eu Eu Eu O O Lu Eu O O O O O Lu O O O", "tags": "111000110111011110001100110111010010110011110001111000000001000001000001122112111111121221121221221122221211112111222112122222222112112122121122111111111111111111111111111111", "positions_angstrom": [[10.207, 2.549, 16.688], [3.043, 2.226, 12.144], [7.538, 3.388, 11.966], [8.991, 2.382, 6.176], [5.299, 9.043, 7.075], [9.316, 6.219, 5.09], [3.067, 1.865, 10.504], [8.276, 2.787, 10.721], [4.609, 7.704, 7.658], [0.293, 4.579, 10.13], [7.955, 3.877, 15.076], [9.778, 3.258, 10.355], [9.418, 9.768, 7.437], [1.23, 4.967, 15.576], [7.018, 5.826, 9.734], [9.505, 6.15, 17.19], [4.177, 5.003, 9.589], [3.86, 3.095, 7.963], [1.38, 1.75, 6.535], [6.755, 5.609, 5.082], [10.139, 10.033, 11.882], [4.933, 7.693, 9.267], [10.026, 8.776, 5.089], [5.055, 3.831, 5.823], [8.854, 5.152, 14.604], [8.275, 1.167, 10.183], [8.08, 2.36, 7.53], [5.539, 9.423, 14.716], [9.472, 1.524, 15.603], [1.636, 8.496, 11.908], [10.437, 7.407, 7.288], [0.526, 5.318, 11.523], [5.292, 5.45, 5.756], [2.692, 6.386, 6.107], [2.62, 0.89, 9.285], [8.342, 5.941, 8.716], [5.309, 6.378, 11.54], [6.347, 10.479, 13.714], [0.071, 2.704, 6.448], [8.96, 0.892, 5.471], [1.66, 4.223, 9.318], [2.248, 6.237, 15.234], [9.754, 5.546, 9.32], [0.708, 9.352, 10.855], [9.948, 10.167, 5.939], [8.339, 5.241, 7.275], [8.464, 3.611, 5.257], [7.436, 1.599, 8.792], [6.919, 2.977, 9.575], [2.277, 6.081, 13.608], [7.853, 3.756, 16.75], [4.161, 2.634, 6.441], [5.199, 0.071, 7.59], [8.218, 5.172, 5.656], [0.951, 0.298, 5.937], [2.693, 2.35, 5.769], [10.4, 7.28, 5.657], [2.547, 5.174, 7.2], [3.906, 0.121, 8.568], [10.328, 8.574, 9.712], [8.208, 7.57, 8.556], [5.4, 6.366, 7.123], [3.919, 6.022, 5.073], [6.625, 0.3, 8.298], [1.715, 1.569, 8.098], [1.698, 10.269, 9.977], [4.995, 1.237, 6.464], [9.597, 8.398, 8.287], [3.162, 4.442, 8.528], [3.12, 7.67, 7.001], [1.366, 6.71, 5.255], [6.1, 7.149, 10.323], [4.627, 8.403, 13.846], [1.979, 9.715, 24.923], [1.98, 6.217, 24.927], [7.728, 7.851, 19.145], [5.209, 4.403, 20.446], [1.977, 2.715, 24.924], [1.638, 8.114, 20.265], [7.109, 4.306, 19.644], [1.877, 4.977, 20.059], [1.634, 3.66, 18.443], [3.17, 9.274, 20.755], [5.2, 8.629, 18.721], [1.694, 2.959, 12.637], [4.384, 4.468, 22.914], [4.651, 10.345, 15.764], [9.634, 4.473, 22.913], [3.13, 7.966, 24.499], [0.369, 9.475, 21.32], [8.351, 10.039, 20.873], [9.637, 7.965, 22.914], [3.169, 6.617, 20.242], [3.126, 0.966, 24.496], [6.905, 0.968, 23.11], [0.248, 4.433, 17.287], [0.544, 9.715, 23.394], [5.795, 6.217, 23.398], [6.846, 0.862, 20.694], [8.987, 8.124, 20.808], [9.63, 0.972, 22.911], [1.659, 4.468, 23.109], [9.67, 9.719, 24.862], [9.668, 2.72, 24.864], [5.656, 6.251, 21.208], [9.672, 6.217, 24.869], [9.304, 8.649, 16.631], [8.589, 6.11, 20.745], [7.936, 5.911, 18.551], [8.991, 4.143, 20.929], [6.909, 4.468, 23.108], [1.362, 7.628, 15.539], [0.251, 3.019, 21.241], [2.01, 8.722, 18.281], [4.38, 0.967, 22.914], [7.231, 6.217, 24.927], [4.421, 9.718, 24.871], [0.754, 6.264, 21.217], [8.358, 2.284, 18.188], [8.376, 0.968, 24.495], [3.303, 3.564, 20.441], [4.421, 6.215, 24.867], [8.38, 7.966, 24.498], [1.664, 7.966, 23.108], [3.126, 4.465, 24.498], [7.228, 2.719, 24.925], [6.911, 7.966, 23.11], [5.791, 2.718, 23.397], [7.23, 9.716, 24.924], [10.205, 0.936, 20.612], [1.508, 1.023, 20.01], [5.792, 9.716, 23.398], [5.677, 2.53, 21.251], [5.697, 9.781, 21.291], [0.541, 2.718, 23.394], [4.004, 0.952, 18.794], [8.378, 4.468, 24.497], [1.655, 0.966, 23.107], [4.784, 8.04, 20.567], [0.543, 6.218, 23.398], [6.385, 3.892, 14.665], [0.406, 7.754, 17.434], [4.386, 7.973, 22.916], [4.418, 2.717, 24.866], [6.819, 6.257, 16.966], [3.811, 9.723, 17.69], [10.391, 0.45, 14.895], [4.384, 3.199, 12.365], [8.816, 2.573, 14.505], [7.932, 9.65, 12.264], [5.259, 4.871, 16.367], [10.269, 8.139, 19.33], [0.378, 9.168, 13.884], [3.414, 1.002, 13.128], [0.602, 4.502, 13.374], [9.578, 0.854, 18.759], [5.606, 4.245, 10.998], [3.661, 6.159, 15.937], [3.523, 7.385, 12.398], [3.342, 1.074, 20.868], [7.486, 9.534, 17.589], [6.914, 8.374, 10.945], [6.827, 1.001, 18.733], [8.248, 7.156, 15.415], [5.011, 1.908, 14.318], [8.364, 2.232, 20.623], [9.485, 4.146, 18.942], [8.916, 8.335, 13.696], [8.212, 0.972, 16.507], [4.192, 2.961, 16.073], [3.487, 2.805, 18.018], [6.646, 8.671, 15.675], [4.783, 4.427, 18.47], [1.228, 6.073, 18.411]]}, "structure_after_r2SCAN": {"cell_angstrom": [10.5, 10.5, 30.0], "elements": "O Si O Si O O O Si Si Si Si O O O O O O O Si O O O O O O O O Si Si O O O Si Si Si Si O O O O O Si O Si Si O O Si O O O Si Si Si O O Si O O O O O O O O O O Si Si O O Si O O O O Hf O Hf O Hf O O O O O O O Hf O O O O Hf O Hf Hf Hf Hf Hf O O O O O O O O Hf Hf O O O O O O O O Hf Hf O O Hf O Hf O O Hf O Hf O Hf O O Hf O Hf O Hf Hf O Hf O O O Lu O O O Eu Lu O Eu O Lu O Lu O Eu Eu Eu O O Lu Eu O O O O O Lu O O O", "tags": "111000110111011110001100110111010010110011110001111000000001000001000001122112111111121221121221221122221211112111222112122222222112112122121122111111111111111111111111111111", "positions_angstrom": [[10.472, 2.566, 16.391], [3.089, 2.19, 12.099], [7.489, 3.229, 11.978], [8.991, 2.382, 6.176], [5.299, 9.043, 7.075], [9.316, 6.219, 5.09], [3.054, 1.83, 10.473], [8.294, 2.736, 10.726], [4.609, 7.704, 7.658], [0.304, 4.57, 10.11], [8.222, 3.844, 14.853], [9.774, 3.268, 10.385], [9.418, 9.768, 7.437], [1.562, 4.917, 15.385], [7.008, 5.775, 9.661], [9.847, 6.017, 16.966], [4.162, 4.997, 9.612], [3.86, 3.095, 7.963], [1.38, 1.75, 6.535], [6.755, 5.609, 5.082], [10.3, 10.14, 11.822], [4.904, 7.653, 9.279], [10.026, 8.776, 5.089], [5.055, 3.831, 5.823], [9.195, 5.082, 14.399], [8.332, 1.133, 10.139], [8.08, 2.36, 7.53], [5.744, 9.36, 14.485], [9.742, 1.508, 15.344], [1.667, 8.441, 11.769], [10.437, 7.407, 7.288], [0.607, 5.322, 11.476], [5.292, 5.45, 5.756], [2.692, 6.386, 6.107], [2.623, 0.875, 9.255], [8.342, 5.941, 8.716], [5.47, 6.3, 11.512], [6.521, 10.438, 13.486], [0.071, 2.704, 6.448], [8.96, 0.892, 5.471], [1.65, 4.196, 9.278], [2.583, 6.168, 15.012], [9.745, 5.541, 9.33], [0.754, 9.36, 10.784], [9.948, 10.167, 5.939], [8.339, 5.241, 7.275], [8.464, 3.611, 5.257], [7.457, 1.58, 8.782], [6.939, 2.941, 9.577], [2.526, 6.008, 13.395], [8.078, 3.685, 16.522], [4.161, 2.634, 6.441], [5.199, 0.071, 7.59], [8.218, 5.172, 5.656], [0.951, 0.298, 5.937], [2.693, 2.35, 5.769], [10.4, 7.28, 5.657], [2.547, 5.174, 7.2], [3.906, 0.121, 8.568], [10.267, 8.581, 9.732], [8.208, 7.57, 8.556], [5.4, 6.366, 7.123], [3.919, 6.022, 5.073], [6.625, 0.3, 8.298], [1.715, 1.569, 8.098], [1.732, 10.181, 9.83], [4.995, 1.237, 6.464], [9.597, 8.398, 8.287], [3.162, 4.442, 8.528], [3.12, 7.67, 7.001], [1.366, 6.71, 5.255], [6.148, 7.106, 10.264], [4.732, 8.421, 13.648], [2.476, 9.565, 24.573], [2.477, 6.068, 24.577], [8.06, 7.705, 18.931], [5.638, 4.254, 20.174], [2.475, 2.565, 24.573], [2.055, 7.949, 19.927], [7.525, 4.135, 19.372], [2.355, 4.856, 19.763], [2.08, 3.572, 18.152], [3.618, 9.087, 20.37], [5.584, 8.522, 18.369], [1.738, 2.905, 12.582], [4.881, 4.318, 22.564], [4.974, 10.281, 15.612], [10.131, 4.323, 22.562], [3.627, 7.816, 24.149], [0.869, 9.357, 20.994], [8.818, 9.911, 20.539], [10.135, 7.815, 22.564], [3.627, 6.469, 19.902], [3.624, 0.816, 24.146], [7.402, 0.818, 22.76], [0.639, 4.332, 17.084], [1.041, 9.566, 23.044], [6.292, 6.067, 23.048], [7.3, 0.72, 20.411], [9.368, 7.975, 20.513], [10.128, 0.822, 22.561], [2.156, 4.318, 22.759], [10.168, 9.57, 24.512], [10.166, 2.57, 24.513], [6.119, 6.112, 20.878], [10.169, 6.067, 24.519], [9.634, 8.505, 16.282], [9.057, 5.949, 20.413], [8.294, 5.766, 18.29], [9.432, 3.986, 20.627], [7.406, 4.319, 22.758], [1.703, 7.548, 15.341], [0.707, 2.855, 20.913], [2.345, 8.552, 17.974], [4.878, 0.817, 22.563], [7.728, 6.067, 24.576], [4.918, 9.568, 24.521], [1.224, 6.12, 20.914], [8.684, 2.211, 17.922], [8.873, 0.818, 24.145], [3.744, 3.41, 20.148], [4.918, 6.065, 24.517], [8.878, 7.816, 24.148], [2.161, 7.817, 22.757], [3.624, 4.315, 24.147], [7.725, 2.569, 24.574], [7.408, 7.816, 22.759], [6.288, 2.568, 23.047], [7.727, 9.566, 24.574], [10.645, 0.795, 20.251], [1.92, 0.872, 19.582], [6.289, 9.566, 23.048], [6.14, 2.394, 20.944], [6.169, 9.607, 20.953], [1.038, 2.568, 23.044], [4.455, 0.826, 18.452], [8.876, 4.318, 24.147], [2.152, 0.817, 22.757], [5.236, 7.89, 20.213], [1.04, 6.068, 23.048], [6.67, 4.018, 14.434], [0.7, 7.617, 17.177], [4.883, 7.823, 22.566], [4.915, 2.567, 24.516], [7.166, 6.229, 16.744], [4.112, 9.595, 17.441], [10.734, 0.476, 14.699], [4.421, 3.191, 12.247], [9.028, 2.524, 14.25], [8.1, 9.639, 12.068], [5.596, 4.858, 16.151], [10.635, 8.032, 19.058], [0.57, 9.083, 13.8], [3.549, 0.972, 13.044], [0.749, 4.504, 13.302], [9.954, 0.812, 18.434], [5.648, 4.231, 10.947], [3.987, 6.097, 15.726], [3.628, 7.413, 12.134], [3.77, 0.917, 20.532], [7.719, 9.411, 17.326], [6.948, 8.357, 10.81], [7.197, 0.908, 18.481], [8.492, 7.06, 15.145], [5.308, 1.916, 14.059], [8.793, 2.092, 20.369], [9.861, 3.979, 18.654], [9.102, 8.218, 13.46], [8.508, 0.916, 16.243], [4.544, 2.974, 15.841], [3.906, 2.682, 17.755], [6.904, 8.553, 15.326], [5.184, 4.329, 18.213], [1.567, 5.976, 18.203]]}, "run_times": ["melt and quench of 2 cells with the learned potential PET-MAD, 64 runs (174 atoms): 2,977 to 5,186 s each on 4 vCPUs (AMD EPYC, Intel Xeon).", "r²SCAN relaxation in VASP, 128 runs (174 atoms): 2,202 to 7,858 s each on 16 vCPUs (AMD EPYC, Intel Xeon).", "HSE06 single point in VASP, 4 runs (174 atoms): 1,638 to 2,605 s each on 16 vCPUs (AMD EPYC, Intel Xeon)."]}